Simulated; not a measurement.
{"formula": "Sr3Cu4Sn4", "space_group": "I-43m", "property": "plasma frequency and Fermi velocity", "method": {"name": "r²SCAN", "program": "The DFT code and BoltzTraP2 26.3.1", "known_error": "In our tests on 28 metals, its plasma frequencies missed the measured ones by 13% in the median and were mostly too high, most of all in the magnets Fe and FeSn, at 1.7 and 2.6 times the measured."}, "notes": ["BoltzTraP2 interpolated the bands from 220 irreducible k-points. The sums over the Fermi surface are at 300 K, without spin–orbit coupling. The plasma frequency is Drude's, unscreened. All electrons are taken to have one mean free path λ, which isn't calculated. Correlations that make electrons heavier are left out."], "structure": {"cell": {"a": 8.079}, "sites": [["Sr", "6b", 0, 0.5, 0.5], ["Cu", "8c", 0.1174, 0.1174, 0.1174], ["Sn", "8c", 0.3025, 0.3025, 0.3025]], "relaxed_in": "r²SCAN", "starting_structure": "a calculated one from the Alexandria database"}, "values": {"plasma_frequency_eV": 3.59, "rms_fermi_velocity_1e5_m_per_s": 5.33, "resistivity_times_mean_free_path_1e-16_ohm_m2": 21.4}, "ground_state": {"method": "r²SCAN", "program": "dft", "energy_above_hull_meV_per_atom": 119, "magnetic_order": "none"}, "notes_on_the_results": {"notes": ["On their own k-mesh, these sums have 0.41 states per eV and atom at the Fermi level."]}, "run_times": {"this_property": ["r²SCAN single point with band energies, 2 runs (11 atoms, 6×6×6 k-mesh): 42 s (bands at 20 k-points) and 67 s (bands at 47 k-points) on 4 vCPUs (Intel Xeon).", "r²SCAN single point with band energies, 5 runs (11 atoms, 6×6×6 k-mesh): from 17 s (bands at 84 k-points) to 28 s (bands at 320 k-points) on 16 vCPUs, summing to 2.0 min.", "BoltzTraP2, band interpolation and Boltzmann transport, 4 runs (11 atoms, 6 bands): from 3 s (47 irreducible k-points) to 4 s (220 irreducible k-points) on 4 vCPUs (AMD EPYC), summing to 15 s.", "Together these used 40 vCPU-minutes."]}}